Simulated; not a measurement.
{"title": "Electromigration barriers: the Si adatom on ZrSi2(001)", "crystal": {"formula": "ZrSi2", "structure": "C49", "space group": "Cmcm (63)", "r²SCAN conventional cell's edges in Å, and its angles": [3.688, 14.866, 3.666, 90.0, 90.0, 90.0]}, "face": "An ideal cut, bare and relaxed, with no search for a reconstruction or segregation. It has Si and Zr outermost.", "method": "Plane-wave PAW DFT, in a periodic slab of 90 atoms, 9.3 Å thick, with its lowest layers held, about 15 Å of vacuum and a dipole correction, at the perfect crystal's lattice at 0 K, with no spin–orbit coupling or zero-point energy. The learned potential PET-MAD proposed the starting structures, and gives none of the values. Structures and vibrations are r²SCAN's, without spin, with 0.25 eV of Gaussian smearing and k-points about 0.21 Å⁻¹ apart. Energies are single points on an interpolated mesh that is twice as fine, extrapolated from 0.15 eV of smearing to none, each with a search for lower electronic and magnetic states at 0.27 Å⁻¹. PBEsol and RPBE take those structures, scaled to their own volumes of the crystal. The smooth cutoff's middle is 360 eV in r²SCAN and 360 eV in the others.", "lab_check": "This method missed its lab check. The main method differed from 11 measured barriers of a metal's own adatom, on faces of Al, Cu, Ir, Rh and W, by 22% on average (9 too high), and gave no value for 1 more. Our limit for passing is 20%. Vacancies, formation energies and compounds' faces are unchecked.", "our_tests": "In r²SCAN, on pure metals, larger slabs moved 47 defects' easiest barriers on average by 5% of their mean size (0.29 eV at most, and 8 by over 10%), their formation energies by 10% (0.22 eV, and 22), and 39 activation energies by 4% (0.28 eV, and 7). Denser k-points moved barriers and activation energies by under 1% on average, and δD's prefactor by up to twofold. Compounds' faces weren't tested so. A search can miss a lower form or route. ", "about": "As this defect travels it carries 1 Si atom with it. A migration barrier is the highest saddle of the lowest route found on which the defect advances without end, over the lowest form that has the same atoms, which needn't lie on that route. How much it carries depends on its number too, so the activation energy adds its formation energy, with atoms taken from or given to the bulk. That is an effective energy at 300 °C, with the chemical potentials that the bulk's single defects set at the exact composition. δD is its number per area in equilibrium, with its vibrations' entropy, times its diffusion coefficient and an atom's volume, on a terrace with no steps or thermal expansion. Neither δD nor the activation energy is given where it forms for under 0.15 eV in this slab, since a face with so cheap a defect wouldn't stay as it was cut. Rates are from classical harmonic transition-state theory, with the forms in equilibrium with each other, and are poor for barriers under about 0.15 eV. All methods use r²SCAN's vibrations of all the free atoms, in which any mode under 1.0 THz counts as that, but for a saddle's unstable one. Diffusion is that of a walk on the listed hops. A hop with no prefactor of its own takes that of r²SCAN's limiting one, and a form with no vibrations of its own takes the entropy of r²SCAN's lowest. The walk's count of parallel paths can be threefold off. The temperatures stand for a working chip, an accelerated test and the hottest step in making its wiring, at zero pressure. The current's force isn't calculated here. Lengths are in Å, volumes in Å³, charges in e and moments in μB. Bader charges are rough, and are left out where the program found their basins unstable.", "search": {"about": "The potential tried the extra atom's hops, alone and in exchange with a neighbour. The defect could have at most two further misplaced atoms or empty sites, within about 5 Å, and no deeper than 1.6 Å. It sought no saddle over 7 eV. r²SCAN screened the likely hops by single points, and refined the lowest routes by climbing-image elastic bands.", "on the potential": {"forms": 25, "elastic bands": 883}, "in r²SCAN": {"single points": 41, "relaxations": 8, "elastic bands": 6}}, "supercell": [[9.2195, 7.4329, 0.0], [-9.2195, 7.4329, 0.0], [0.0, 0.0, 24.0]], "top layers of the clean face, in r²SCAN": {"Si": {"mean Bader charge": -0.67}, "Zr": {"mean Bader charge": 1.45}}, "forms, with energies over each method's lowest": [{"form": 1, "energy, eV": {"r²SCAN": 0.0, "PBEsol": 0.0, "RPBE": 0.0}, "in r²SCAN": {"parts": [{"part": "Si adatom", "height over the top": 0.95, "straight beneath": "Zr, 2.9 down", "neighbours": {"Si": "2 at 2.38, 1 at 2.42", "Zr": "1 at 2.92"}, "Bader charge": -0.06}], "structure": {"elements, in order": "Si30Zr15Si31Zr15", "positions": [[7.3756, 6.6646, 6.5], [-3.6878, 11.1458, 6.5], [-3.6878, 8.2012, 8.3332], [-1.8439, 11.1529, 8.3332], [7.3756, 6.6646, 10.1664], [-3.6878, 11.1458, 10.1664], [-7.3756, 6.6646, 6.5], [0.0, 11.1458, 6.5], [0.0, 8.2012, 8.3332], [1.8439, 11.1529, 8.3332], [-7.3756, 6.6646, 10.1664], [0.0, 11.1458, 10.1664], [3.6878, 6.6646, 6.5], [1.8439, 3.7129, 6.5], [-7.3756, 8.2012, 8.3332], [3.6878, 3.72, 8.3332], [3.6878, 6.6646, 10.1664], [1.8439, 3.7129, 10.1664], [-3.6878, 6.6646, 6.5], [3.6878, 11.1458, 6.5], [3.6878, 8.2012, 8.3332], [-3.6878, 3.72, 8.3332], [-3.6878, 6.6646, 10.1664], [3.6878, 11.1458, 10.1664], [0.0, 6.6646, 6.5], [-1.8439, 3.7129, 6.5], [7.3756, 8.2012, 8.3332], [0.0, 3.72, 8.3332], [0.0, 6.6646, 10.1664], [-1.8439, 3.7129, 10.1664], [-1.8439, 9.0073, 6.5], [5.5317, 5.8585, 8.3332], [-1.8439, 9.0073, 10.1664], [1.8439, 9.0073, 6.5], [0.0, 13.2914, 8.3332], [1.8439, 9.0073, 10.1664], [-5.5317, 9.0073, 6.5], [1.8439, 5.8585, 8.3332], [-5.5317, 9.0073, 10.1664], [5.5317, 9.0073, 6.5], [-5.5317, 5.8585, 8.3332], [5.5317, 9.0073, 10.1664], [0.0, 1.5744, 6.5], [-1.8439, 5.8585, 8.3332], [0.0, 1.5744, 10.1664], [-3.6755, 8.1896, 12.0118], [-1.8382, 11.1353, 11.9871], [7.3832, 6.6735, 13.8337], [-3.683, 11.1316, 13.8975], [-3.6304, 7.9834, 15.8627], [-1.8426, 11.2001, 15.5537], [0.0031, 8.1994, 12.0187], [1.8483, 11.1426, 11.9908], [-7.3543, 6.6761, 13.8468], [0.0015, 11.141, 13.9067], [0.0017, 7.9552, 15.8011], [1.854, 11.2112, 15.5534], [-7.3879, 8.1896, 12.0117], [3.6878, 3.7101, 11.9704], [3.6878, 6.6937, 13.8375], [1.839, 3.6987, 13.8974], [-7.433, 7.9834, 15.8623], [3.6878, 3.7742, 15.5675], [3.6878, 8.2054, 12.0177], [-3.6922, 3.7097, 11.9907], [-3.7092, 6.6762, 13.8469], [3.6878, 11.1465, 13.8993], [3.6878, 7.9458, 15.8158], [-3.698, 3.7785, 15.5534], [7.3725, 8.1994, 12.0187], [-0.0057, 3.7024, 11.9871], [-0.0075, 6.6735, 13.8338], [-1.8454, 3.7081, 13.9067], [7.374, 7.9552, 15.8009], [-0.0012, 3.7673, 15.5538], [3.6877, 1.6664, 16.755], [5.5285, 5.8594, 12.0134], [-1.8422, 8.9603, 13.9167], [5.545, 5.8933, 15.5955], [0.0018, 13.3044, 12.0071], [1.8482, 8.9556, 13.9149], [0.0054, 13.3215, 15.5915], [1.8472, 5.8594, 12.0134], [-5.5317, 8.9604, 13.8341], [1.8307, 5.8933, 15.5955], [-5.5317, 5.8705, 11.994], [5.5274, 8.9557, 13.9149], [-5.5318, 5.8692, 15.607], [-1.8456, 5.8715, 12.0071], [-0.0017, 1.5275, 13.9165], [-1.8493, 5.8886, 15.5915]]}}}, {"form": 2, "energy, eV": {"r²SCAN": 0.3, "PBEsol": 0.24, "RPBE": 0.32}, "in r²SCAN": {"parts": [{"part": "Si adatom", "height over the top": 0.26, "straight beneath": "no atom", "neighbours": {"Si": "1 at 2.31, 2 at 2.34, 1 at 2.53"}}]}}, {"form": 3, "energy, eV": {"r²SCAN": 0.44, "PBEsol": 0.34, "RPBE": 0.44}, "in r²SCAN": {"parts": [{"part": "Si adatom", "height over the top": 0.11, "straight beneath": "no atom", "neighbours": {"Si": "1 at 2.39, 1 at 2.46, 1 at 2.58, 1 at 2.62", "Zr": "1 at 2.84, 1 at 2.94"}}], "dumbbell": "Si and Si share Si's site, 2.58 Å apart.", "other atoms far off any site, with that distance": [["Si", 1.57]]}}, {"form": 4, "energy, eV": {"r²SCAN": 0.47, "PBEsol": 0.46, "RPBE": 0.51}, "in r²SCAN": {"parts": [{"part": "Si adatom", "height over the top": 0.09, "straight beneath": "no atom", "neighbours": {"Si": "1 at 2.36, 1 at 2.41, 1 at 2.42", "Zr": "2 at 2.94"}}], "dumbbell": "Si and Si share Si's site, 3.23 Å apart.", "other atoms far off any site, with that distance": [["Si", 1.86]]}}, {"form": 5, "energy, eV": {"r²SCAN": 1.25, "PBEsol": 1.24, "RPBE": 1.11}, "in r²SCAN": {"parts": [{"part": "Si adatom", "height over the top": 1.56, "straight beneath": "no atom", "neighbours": {"Si": "1 at 2.52, 1 at 2.65", "Zr": "2 at 2.68"}}]}}], "hops, with energies likewise": [{"hop": 1, "from form": 2, "to form": 3, "moves": ["Si goes 1.48 Å, from Si's site to off the sites"], "saddle, eV": {"r²SCAN": 0.47, "PBEsol": 0.36, "RPBE": 0.47}, "r²SCAN Vineyard prefactor from form 1, THz": 11.0, "note": "To within 0.15 Å, its saddle is also that of hop 2, and they share its rate in the diffusion."}, {"hop": 2, "from form": 2, "to form": 4, "moves": ["Si goes 1.77 Å, from Si's site to off the sites"], "saddle, eV": {"r²SCAN": 0.47, "PBEsol": 0.36, "RPBE": 0.47}, "r²SCAN Vineyard prefactor from form 1, THz": 11.0, "note": "To within 0.15 Å, its saddle is also that of hop 1, and they share its rate in the diffusion."}, {"hop": 3, "from form": 2, "to form": 5, "moves": ["Si goes 2.57 Å, from Si's site to off the sites", "Si goes 2.28 Å, from off the sites to Si's site"], "saddle, eV": {"r²SCAN": 1.92, "PBEsol": 1.79, "RPBE": 1.73}, "r²SCAN Vineyard prefactor from form 1, THz": 97.0}, {"hop": 4, "from form": 5, "to form": 2, "moves": ["Si goes 3.74 Å"], "saddle, eV": {"r²SCAN": 1.92, "PBEsol": 1.92, "RPBE": 1.77}, "r²SCAN Vineyard prefactor from form 1, THz": 44.0}], "directions": {"along [100]": {"the hops in one period of r²SCAN's route, each in some orientation and sense": [1, 1], "limiting hop": {"r²SCAN": 1, "PBEsol": 2, "RPBE": 1}, "migration barrier, eV": {"r²SCAN": 0.47, "PBEsol": 0.36, "RPBE": 0.47, "spread": "0.12 eV, or 27% of their mean size"}, "form 1 isn't on this route, whose barrier from its own lowest form is, in eV": {"r²SCAN": 0.18, "PBEsol": 0.12, "RPBE": 0.15}, "rates": {"r²SCAN unstable mode, i THz": 2.4, "r²SCAN Vineyard prefactor from form 1, in the fixed cell, THz": 11.0, "prefactor in a method with another limiting hop or lowest form, from r²SCAN's vibrations of those, as used, THz": {"PBEsol": 11.0}, "log10 of the passages over one such saddle each way, per second, over the number of defects in the lowest form": {"100 °C": {"r²SCAN": 6.6, "PBEsol": 8.2, "RPBE": 6.7, "spread": 1.6}, "300 °C": {"r²SCAN": 8.9, "PBEsol": 9.9, "RPBE": 8.9, "spread": 1.0}, "400 °C": {"r²SCAN": 9.5, "PBEsol": 10.3, "RPBE": 9.5, "spread": 0.8}}}, "log10 of the defect's own diffusion coefficient at 300 °C, in cm²/s": {"r²SCAN": -6.3, "PBEsol": -5.3, "RPBE": -6.2}, "limiting saddle, in r²SCAN": {"moving atoms": [{"element": "Si", "off the straight line": 0.13, "neighbours": {"Si": "1 at 2.43, 1 at 2.45, 1 at 2.83, 1 at 2.96", "Zr": "1 at 2.78, 1 at 2.83"}, "Bader charge": -0.35}], "structure": {"elements, in order": "Si30Zr15Si31Zr15", "positions": [[7.3756, 6.6646, 6.5], [-3.6878, 11.1458, 6.5], [-3.6878, 8.2012, 8.3332], [-1.8439, 11.1529, 8.3332], [7.3756, 6.6646, 10.1664], [-3.6878, 11.1458, 10.1664], [-7.3756, 6.6646, 6.5], [0.0, 11.1458, 6.5], [0.0, 8.2012, 8.3332], [1.8439, 11.1529, 8.3332], [-7.3756, 6.6646, 10.1664], [0.0, 11.1458, 10.1664], [3.6878, 6.6646, 6.5], [1.8439, 3.7129, 6.5], [-7.3756, 8.2012, 8.3332], [3.6878, 3.72, 8.3332], [3.6878, 6.6646, 10.1664], [1.8439, 3.7129, 10.1664], [-3.6878, 6.6646, 6.5], [3.6878, 11.1458, 6.5], [3.6878, 8.2012, 8.3332], [-3.6878, 3.72, 8.3332], [-3.6878, 6.6646, 10.1664], [3.6878, 11.1458, 10.1664], [0.0, 6.6646, 6.5], [-1.8439, 3.7129, 6.5], [7.3756, 8.2012, 8.3332], [0.0, 3.72, 8.3332], [0.0, 6.6646, 10.1664], [-1.8439, 3.7129, 10.1664], [-1.8439, 9.0073, 6.5], [5.5317, 5.8585, 8.3332], [-1.8439, 9.0073, 10.1664], [1.8439, 9.0073, 6.5], [0.0, 13.2914, 8.3332], [1.8439, 9.0073, 10.1664], [-5.5317, 9.0073, 6.5], [1.8439, 5.8585, 8.3332], [-5.5317, 9.0073, 10.1664], [5.5317, 9.0073, 6.5], [-5.5317, 5.8585, 8.3332], [5.5317, 9.0073, 10.1664], [0.0, 1.5744, 6.5], [-1.8439, 5.8585, 8.3332], [0.0, 1.5744, 10.1664], [-3.6798, 8.2093, 12.0171], [-1.8335, 11.1392, 11.9943], [7.3888, 6.7422, 13.8563], [-3.6291, 11.1394, 13.8513], [-3.6834, 7.9373, 15.8201], [-1.8588, 11.2015, 15.5725], [-0.0034, 8.1796, 12.0336], [1.8344, 11.1411, 12.0026], [-7.3771, 6.6902, 13.856], [-0.0004, 11.1431, 13.9178], [0.002, 7.8521, 15.8415], [1.8439, 11.2029, 15.5719], [-7.3577, 8.205, 12.0147], [3.7192, 3.6966, 11.9839], [3.6861, 6.6774, 13.8317], [1.9107, 3.7405, 13.7023], [-7.3878, 7.9013, 15.9244], [3.8261, 3.7965, 15.5919], [3.6732, 8.2043, 12.0164], [-3.7197, 3.6972, 11.9834], [-3.6974, 6.6876, 13.8294], [3.6507, 11.1294, 13.8828], [3.652, 7.9142, 15.8149], [-3.7142, 3.7344, 15.5441], [7.366, 8.2173, 12.0052], [-0.0102, 3.7008, 11.9971], [-0.0093, 6.6339, 13.8564], [-1.8831, 3.7025, 13.7806], [7.4248, 8.0688, 15.855], [-0.8091, 3.2829, 15.9214], [1.6034, 2.8425, 15.893], [5.5336, 5.8663, 12.0108], [-1.8331, 8.9442, 13.9332], [5.5615, 5.9143, 15.5909], [-0.0033, 13.3122, 12.009], [1.8232, 8.9419, 13.9262], [-0.0168, 13.3216, 15.5979], [1.8392, 5.8706, 12.0079], [-5.5163, 8.9646, 13.9235], [1.8795, 5.8067, 15.5952], [-5.5312, 5.8669, 12.0065], [5.496, 8.9463, 13.9049], [-5.5239, 5.8655, 15.5905], [-1.8451, 5.8569, 12.0106], [0.0049, 1.5296, 13.8585], [-1.9016, 5.8239, 15.6101]]}}}, "across [100]": {"the hops in one period of r²SCAN's route, each in some orientation and sense": [4, 3], "limiting hop": {"r²SCAN": 4, "PBEsol": 4, "RPBE": 4}, "migration barrier, eV": {"r²SCAN": 1.92, "PBEsol": 1.92, "RPBE": 1.77, "spread": "0.16 eV, or 8% of their mean size"}, "form 1 isn't on this route, whose barrier from its own lowest form is, in eV": {"r²SCAN": 1.63, "PBEsol": 1.68, "RPBE": 1.45}, "rates": {"r²SCAN unstable mode, i THz": 2.8, "r²SCAN Vineyard prefactor from form 1, in the fixed cell, THz": 44.0, "log10 of the passages over one such saddle each way, per second, over the number of defects in the lowest form": {"100 °C": {"r²SCAN": -12.3, "PBEsol": -12.3, "RPBE": -10.2, "spread": 2.1}, "300 °C": {"r²SCAN": -3.3, "PBEsol": -3.3, "RPBE": -1.9, "spread": 1.4}, "400 °C": {"r²SCAN": -0.8, "PBEsol": -0.8, "RPBE": 0.4, "spread": 1.2}}}, "log10 of the defect's own diffusion coefficient at 300 °C, in cm²/s": {"r²SCAN": -17.5, "PBEsol": -17.3, "RPBE": -16.0}, "limiting saddle, in r²SCAN": {"moving atoms": [{"element": "Si", "neighbours": {"Si": "1 at 2.27, 1 at 3.19", "Zr": "1 at 2.74"}, "Bader charge": -0.03, "moment": 0.34}], "structure": {"elements, in order": "Si30Zr15Si31Zr15", "positions": [[7.3756, 6.6646, 6.5], [-3.6878, 11.1458, 6.5], [-3.6878, 8.2012, 8.3332], [-1.8439, 11.1529, 8.3332], [7.3756, 6.6646, 10.1664], [-3.6878, 11.1458, 10.1664], [-7.3756, 6.6646, 6.5], [0.0, 11.1458, 6.5], [0.0, 8.2012, 8.3332], [1.8439, 11.1529, 8.3332], [-7.3756, 6.6646, 10.1664], [0.0, 11.1458, 10.1664], [3.6878, 6.6646, 6.5], [1.8439, 3.7129, 6.5], [-7.3756, 8.2012, 8.3332], [3.6878, 3.72, 8.3332], [3.6878, 6.6646, 10.1664], [1.8439, 3.7129, 10.1664], [-3.6878, 6.6646, 6.5], [3.6878, 11.1458, 6.5], [3.6878, 8.2012, 8.3332], [-3.6878, 3.72, 8.3332], [-3.6878, 6.6646, 10.1664], [3.6878, 11.1458, 10.1664], [0.0, 6.6646, 6.5], [-1.8439, 3.7129, 6.5], [7.3756, 8.2012, 8.3332], [0.0, 3.72, 8.3332], [0.0, 6.6646, 10.1664], [-1.8439, 3.7129, 10.1664], [-1.8439, 9.0073, 6.5], [5.5317, 5.8585, 8.3332], [-1.8439, 9.0073, 10.1664], [1.8439, 9.0073, 6.5], [0.0, 13.2914, 8.3332], [1.8439, 9.0073, 10.1664], [-5.5317, 9.0073, 6.5], [1.8439, 5.8585, 8.3332], [-5.5317, 9.0073, 10.1664], [5.5317, 9.0073, 6.5], [-5.5317, 5.8585, 8.3332], [5.5317, 9.0073, 10.1664], [0.0, 1.5744, 6.5], [-1.8439, 5.8585, 8.3332], [0.0, 1.5744, 10.1664], [-3.6966, 8.195, 12.0188], [-1.8429, 11.133, 11.9897], [7.3672, 6.6842, 13.8439], [-3.6971, 11.1531, 13.8619], [-3.6897, 7.9471, 15.8108], [-1.8289, 11.1484, 15.5352], [0.0017, 8.1941, 12.0162], [1.8464, 11.1367, 11.9837], [-7.3794, 6.665, 13.8406], [0.0238, 11.1368, 13.8957], [-0.01, 7.9453, 15.7954], [1.8392, 11.2115, 15.57], [-7.3761, 8.2018, 12.0235], [3.7046, 3.7042, 11.9996], [3.69, 6.6999, 13.8389], [1.8426, 3.7037, 13.9112], [-7.3765, 7.9423, 15.812], [3.757, 3.7573, 15.5929], [3.6886, 8.2057, 12.0173], [-3.6861, 3.7053, 11.9921], [-3.6915, 6.6625, 13.8377], [3.6835, 11.1429, 13.9145], [3.6536, 7.9754, 15.8107], [-3.6903, 3.7781, 15.5567], [7.3761, 8.2022, 12.019], [0.0123, 3.7047, 11.997], [0.0018, 6.6573, 13.8329], [-1.8435, 3.7086, 13.9106], [7.3786, 7.9725, 15.8025], [0.0051, 3.7782, 15.5584], [6.3026, 4.0534, 17.5002], [5.5349, 5.874, 11.9889], [-1.8444, 8.9315, 13.8814], [-0.0074, 13.2978, 12.01], [1.8365, 8.9566, 13.9116], [-0.0046, 13.3325, 15.6151], [1.8503, 5.8647, 12.0062], [-5.5303, 8.9523, 13.929], [1.843, 5.8897, 15.5933], [-5.5344, 5.8666, 12.0019], [5.5326, 8.9579, 13.9129], [-5.5327, 5.8848, 15.6067], [-1.8454, 5.8658, 11.9989], [0.0007, 1.5212, 13.9106], [-1.8471, 5.8892, 15.6018], [5.5022, 5.898, 15.6459]]}}}}, "for reference, copper's adatom on (111), calculated alike": {"migration barrier, eV": {"r²SCAN": 0.05, "PBEsol": 0.05, "RPBE": 0.05}, "activation energy, with its formation, eV": {"r²SCAN": 0.94, "PBEsol": 0.99, "RPBE": 0.75}}, "doubts": ["Some of these results are doubtful; see the notes after them."], "notes_on_the_results": {"doubts": ["The potential's search left paths untried or unsettled that might be lower across [100].", "The search found other magnetic states, lower by up to 0.03 eV in r²SCAN. Their energies are used, but their structures weren't relaxed again. r²SCAN tends to overstate metals' magnetism.", "In r²SCAN the Si adatom on (001) forms for under 0.15 eV, so in equilibrium this face wouldn't stay as it was cut."]}, "run_times": ["r²SCAN relaxation of the crystal, and its stresses in each functional, in the DFT code (6 atoms): 92 s on 16 vCPUs (AMD EPYC).", "r²SCAN relaxation of the clean face in the DFT code (18 atoms): 11 s on 16 vCPUs (AMD EPYC).", "r²SCAN relaxation, 2 runs (90 to 91 atoms): 38 to 103 s each on 16 vCPUs (AMD EPYC 9755, Intel Xeon).", "r²SCAN single point, with a search for lower electronic states, in the DFT code, 10 runs (90 to 91 atoms): 200 to 1,069 s each on 16 vCPUs (AMD EPYC, AMD EPYC 9755, Intel Xeon, Intel Xeon 6975P-C).", "PBEsol single point, with a search for lower electronic states, in the DFT code, 10 runs (90 to 91 atoms): 133 to 357 s each on 16 vCPUs (AMD EPYC, AMD EPYC 9755, Intel Xeon, Intel Xeon 6975P-C).", "RPBE single point, with a search for lower electronic states, in the DFT code, 10 runs (90 to 91 atoms): 132 to 582 s each on 16 vCPUs (AMD EPYC, AMD EPYC 9755, Intel Xeon, Intel Xeon 6975P-C).", "r²SCAN vibrations in the DFT code (90 atoms): 2,357 s on 16 vCPUs (Intel Xeon).", "search for forms and paths on a learned potential (91 atoms): 7,148 s on 16 vCPUs (AMD EPYC).", "r²SCAN single points on proposed structures in the DFT code, 4 runs (91 atoms): 16 to 19 s each on one H100.", "r²SCAN single points on proposed structures in the DFT code, 5 runs (91 atoms): 140 to 383 s each on 16 vCPUs (AMD EPYC, Intel Xeon, Intel Xeon 6975P-C).", "r²SCAN relaxation, 7 runs (91 atoms): 10 to 20 s each on one H100.", "r²SCAN climbing-image elastic band in the DFT code, 6 runs (91 atoms): 20 to 41 s each on one H100.", "r²SCAN vibrations, for some of the atoms, in the DFT code, 10 runs (91 atoms): 2,138 to 6,944 s each on 16 vCPUs (AMD EPYC, AMD EPYC 9R45, Intel Xeon, Intel Xeon 6975P-C, Intel Xeon Platinum 8488C).", "r²SCAN vibrations, for some of the atoms, in the DFT code, 3 runs (91 atoms): 80 to 110 s each on one H100.", "search for forms and paths on a learned potential (91 atoms): 3,330 s on 32 vCPUs (AMD EPYC)."]}